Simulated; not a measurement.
{"formula": "RbTlHg2F8", "space_group": "P2/m", "property": "spin–orbit splittings at the band edges", "method": {"name": "r²SCAN with spin–orbit coupling", "program": "dft", "known_error": "In our tests on 11 semiconductors with no atom heavier than tellurium, r²SCAN's split-off energies were typically 5% under the measured ones (in Carrier and Wei, arXiv:cond-mat/0403409), while its gaps are usually too narrow, and its spin splittings have had only one test against measurement (Sakano et al., arXiv:1205.3005)."}, "notes": ["The bands, and so the gap, were made self-consistent with spin–orbit coupling, with no atom moved.", "The crystal has an inversion, which with time reversal keeps every level twofold, so no band's spins are split.", "Coordinates of k are in the reciprocal axes of the conventional cell.", "The remaining notes are on the crystal's structure and ground state.", "The gap of a halide in r²SCAN is typically 25 to 35% too narrow, by our tests."], "structure": {"cell": {"a": 5.658, "b": 4.337, "c": 8.119, "beta": 95.36}, "sites": [["Rb", "1a", 0, 0, 0], ["Tl", "1c", 0, 0, 0.5], ["Hg", "2n", 0.4837, 0.5, 0.7353], ["F", "2m", 0.2506, 0, 0.7239], ["F", "2m", 0.2517, 0, 0.3247], ["F", "2n", 0.2314, 0.5, 0.5271], ["F", "2n", 0.2826, 0.5, 0.0591]], "relaxed_in": "r²SCAN", "starting_structure": "a calculated one from the Alexandria database"}, "values": {"r²SCAN_gap_without_the_coupling_eV": 2.35, "r²SCAN_gap_with_the_coupling_eV": 2.27, "valence_top_at": "zone-boundary point k = (0, 0.5, 0.5)", "conduction_bottom_at": "Γ", "valence_spin_splitting_meV": 0, "valence_spin_splitting_coefficient_α_eV_Å": 0, "conduction_spin_splitting_meV": 0, "conduction_spin_splitting_coefficient_α_eV_Å": 0}, "ground_state": {"method": "r²SCAN", "program": "dft", "energy_above_hull_meV_per_atom": 45, "magnetic_order": "none"}, "notes_on_the_results": {"notes": ["Without the coupling, neither edge is a threefold level that lies clear of the other bands, so no split-off energy is given.", "The remaining notes are on the crystal's structure and ground state.", "The crystal's relaxation began in space group P-1 with 12 atoms in the primitive cell, and ended within 0.03 Å of the higher symmetry of space group P2/m."]}, "run_times": {"this_property": ["r²SCAN+SOC single point with band energies (12 atoms, 48 k-points, with a search for the band edges over many further k-points): 13 s on 16 vCPUs (Intel Xeon)."]}}